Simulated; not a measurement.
{"formula": "Ba6RhPd2Pt", "space_group": "R3", "property": "plasma frequency and Fermi velocity", "method": {"name": "r²SCAN", "program": "The DFT code and BoltzTraP2 26.3.1", "known_error": "In our tests on 28 metals, its plasma frequencies missed the measured ones by 13% in the median and were mostly too high, most of all in the magnets Fe and FeSn, at 1.7 and 2.6 times the measured."}, "notes": ["BoltzTraP2 interpolated the bands from 825 irreducible k-points. The sums over the Fermi surface are at 300 K, without spin–orbit coupling. The plasma frequency is Drude's, unscreened. All electrons are taken to have one mean free path λ, which isn't calculated. Correlations that make electrons heavier are left out."], "structure": {"cell": {"a": 7.848, "c": 21.818}, "sites": [["Ba", "9b", 0.008, 0.3573, 0], ["Ba", "9b", 0.0095, 0.694, 0.8316], ["Rh", "3a", 0, 0, 0.7418], ["Pd", "3a", 0, 0, 0.4261], ["Pd", "3a", 0, 0, 0.9269], ["Pt", "3a", 0, 0, 0.2423]], "relaxed_in": "r²SCAN", "starting_structure": "a calculated one from the Alexandria database"}, "values": {"plasma_frequency_eV": 2.44, "rms_fermi_velocity_1e5_m_per_s": 3.86, "resistivity_times_mean_free_path_1e-16_ohm_m2": 32.9, "lowest_plasma_frequency_eV": 2.07, "highest_plasma_frequency_eV": 3.05, "resistivity_times_mean_free_path_along_best_axis_1e-16_ohm_m2": 21.5, "resistivity_times_mean_free_path_along_worst_axis_1e-16_ohm_m2": 44.6}, "ground_state": {"method": "r²SCAN", "program": "dft", "energy_above_hull_meV_per_atom": 63, "magnetic_order": "none"}, "notes_on_the_results": {"notes": ["The plasma frequency is 2.07 eV in the ab plane and 3.05 along c, with a root mean square of 2.44. On their own k-mesh, these sums have 0.59 states per eV and atom at the Fermi level.", "The resistivity times λ is 44.6 × 10⁻¹⁶ Ω m² in the ab plane and 21.5 along c, with a harmonic mean of 32.9."]}, "run_times": {"this_property": ["r²SCAN single point with band energies, 7 runs (10 atoms, 5×5×5 k-mesh): from 15 s (bands at 40 k-points) to 61 s (bands at 825 k-points) on 16 vCPUs (AMD EPYC), summing to 4.2 min.", "BoltzTraP2, band interpolation and Boltzmann transport, 4 runs (10 atoms, 4 bands): from 2 s (40 irreducible k-points) to 4 s (825 irreducible k-points) on 4 vCPUs (AMD EPYC), summing to 11 s.", "Together these used 68 vCPU-minutes."]}}